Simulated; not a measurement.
{"series": "Scattering at the faces of Ru (hcp), with one of its outermost Ru atoms missing from the cell", "what_changes": "the face", "about": "These values are gathered from the members' own records, and the series may have further members that aren't given here. A pair of members is compared in the methods that have both. The methods disagree on it if two put it in opposite orders, each by more than any stated margin, and it's otherwise too close to tell if one is within that margin. Signs are counted likewise. A percentage is null where the mean size is within the margin. Agreement between methods doesn't show that they're right.", "quantities": [{"quantity": "the defect's cross-section, in Å²", "methods_and_checks": ["Plane-wave PAW DFT in the DFT code gave the probabilities with which the face reflects each Bloch state at the Fermi level of a half-infinite crystal into each other one. Boltzmann's equation then gave what that costs a current along the face, with the crystal's own band velocities and one mean free path for all states. Nothing is fitted. Structures were relaxed in r²SCAN (with rVV10 under a sheet), in cells about 1 nm wide, but for steps and ordered layers. A learned potential first relaxed any defects and roughness, and annealed or melted any cover that was laid at random, which may have ordered. All methods share those structures. Faces and their endings were chosen by their geometry, and not by their energies. drift_lost is 0 for a face that keeps every electron's velocity along it, and 1 for a diffuse one, and it passes 1 where electrons are turned back. One minus it is the specularity that gives a thick film the same resistivity under Fuchs' boundary condition on this crystal's own Fermi surface. That isn't the one that the free-electron formula would fit, nor the share that keeps its wavevector. The added resistivity times the thickness is for one such face on a film that is much thicker than the mean free path, and doesn't depend on that path. Both are means over the current's directions in the face, unless one is named. A point defect's cross-section is the rise in drift_lost over the flat bare face's, times the area for each defect. The atoms are frozen. Left out are roughness on scales beyond the cell, any conduction by surface states or by a covering layer itself, collisions while an electron lingers at the face, and a thin film's own quantised bands. This method missed its lab check. The main method differed from 14 measured rises in resistivity of thin single-crystal films, of 6 elemental metals, by a factor of 1.8 on average (all too low), with a guessed roughness or cover and the other face diffuse. In the one magnet it was over fourfold too low. It differed from 12 measured effects of covering or roughening a face by a factor of 2.0 on average, and on differences between one metal's covers did hardly better than predicting none. Nearly all of those measurements are from one laboratory. No compound has a firm check. Earlier calculations of scattering at faces missed too. For adsorbates in eight small cells, a cutoff of 570 eV, a thicker slab and a denser self-consistent mesh each moved drift_lost by at most 1.5%, four times the summed k-points by at most 3% (but one bare face's by 7%), and a deeper and finer relaxation by at most 6%. Cells 1.5 times as wide moved it by at most 3% for four rough faces and by +13% for an oxidised one, and raised four lone adsorbates' cross-sections by 0 to 23%. A smearing of 0.2 eV can itself change a face's reflections. Quantum wave packets, in tight-binding models fitted to DFT, were run on wide unrelaxed films 4 to 10 nm thick, with a lifetime of 15 fs. Their rise over the bulk's resistivity was the following multiple of this model's for the same finite film: 1.07 to 1.4 for rough Cu(111) and Cu(100), 1.4 to 1.6 for rough Rh(111), 1.6 to 2.4 for rough Mo(100), 0.8 to 0.9 for flat Cu(111), 1.2 to 1.3 for flat Rh(111), and 1.6 to 1.9 for flat Mo(100). On flat Cu(100) they gave a rise of 2 to 4%, where this model gives under 0.5%."], "members": [{"member": "Ru(0001)", "note": "It has one in each 101 Å².", "r²SCAN": 50.3, "PBEsol": 50.9, "LAK": 49.9}, {"member": "Ru(10-10), ending in Ru that lies 0.78 Å above the next layer", "note": "It has one in each 92 Å².", "r²SCAN": 21.7, "PBEsol": 21.7, "LAK": 21.9}, {"member": "Ru(11-20)", "note": "It has one in each 80 Å².", "r²SCAN": 15.0, "PBEsol": 15.4, "LAK": 14.2}], "agreement": {"margin": 1.5, "all methods": {"on_each_member's_sign": {"agree": 3, "disagree": 0}, "on_each_pair's_order": {"agree": 3, "disagree": 0}}, "PBEsol against r²SCAN": {"on_each_member's_sign": {"agree": 3, "disagree": 0}, "on_each_pair's_order": {"agree": 3, "disagree": 0}, "mean_difference": 0.333, "mean_absolute_difference_as_percent_of_the_mean_size": 1.1, "mean_absolute_difference_in_changes_between_members_as_percent_of_their_mean_size": 1.7}, "LAK against r²SCAN": {"on_each_member's_sign": {"agree": 3, "disagree": 0}, "on_each_pair's_order": {"agree": 3, "disagree": 0}, "mean_difference": -0.333, "mean_absolute_difference_as_percent_of_the_mean_size": 1.6, "mean_absolute_difference_in_changes_between_members_as_percent_of_their_mean_size": 2.8}}}, {"quantity": "the rise in resistivity times thickness for one defect on each nm², in µΩ cm nm", "methods_and_checks": ["Plane-wave PAW DFT in the DFT code gave the probabilities with which the face reflects each Bloch state at the Fermi level of a half-infinite crystal into each other one. Boltzmann's equation then gave what that costs a current along the face, with the crystal's own band velocities and one mean free path for all states. Nothing is fitted. Structures were relaxed in r²SCAN (with rVV10 under a sheet), in cells about 1 nm wide, but for steps and ordered layers. A learned potential first relaxed any defects and roughness, and annealed or melted any cover that was laid at random, which may have ordered. All methods share those structures. Faces and their endings were chosen by their geometry, and not by their energies. drift_lost is 0 for a face that keeps every electron's velocity along it, and 1 for a diffuse one, and it passes 1 where electrons are turned back. One minus it is the specularity that gives a thick film the same resistivity under Fuchs' boundary condition on this crystal's own Fermi surface. That isn't the one that the free-electron formula would fit, nor the share that keeps its wavevector. The added resistivity times the thickness is for one such face on a film that is much thicker than the mean free path, and doesn't depend on that path. Both are means over the current's directions in the face, unless one is named. A point defect's cross-section is the rise in drift_lost over the flat bare face's, times the area for each defect. The atoms are frozen. Left out are roughness on scales beyond the cell, any conduction by surface states or by a covering layer itself, collisions while an electron lingers at the face, and a thin film's own quantised bands. This method missed its lab check. The main method differed from 14 measured rises in resistivity of thin single-crystal films, of 6 elemental metals, by a factor of 1.8 on average (all too low), with a guessed roughness or cover and the other face diffuse. In the one magnet it was over fourfold too low. It differed from 12 measured effects of covering or roughening a face by a factor of 2.0 on average, and on differences between one metal's covers did hardly better than predicting none. Nearly all of those measurements are from one laboratory. No compound has a firm check. Earlier calculations of scattering at faces missed too. For adsorbates in eight small cells, a cutoff of 570 eV, a thicker slab and a denser self-consistent mesh each moved drift_lost by at most 1.5%, four times the summed k-points by at most 3% (but one bare face's by 7%), and a deeper and finer relaxation by at most 6%. Cells 1.5 times as wide moved it by at most 3% for four rough faces and by +13% for an oxidised one, and raised four lone adsorbates' cross-sections by 0 to 23%. A smearing of 0.2 eV can itself change a face's reflections. Quantum wave packets, in tight-binding models fitted to DFT, were run on wide unrelaxed films 4 to 10 nm thick, with a lifetime of 15 fs. Their rise over the bulk's resistivity was the following multiple of this model's for the same finite film: 1.07 to 1.4 for rough Cu(111) and Cu(100), 1.4 to 1.6 for rough Rh(111), 1.6 to 2.4 for rough Mo(100), 0.8 to 0.9 for flat Cu(111), 1.2 to 1.3 for flat Rh(111), and 1.6 to 1.9 for flat Mo(100). On flat Cu(100) they gave a rise of 2 to 4%, where this model gives under 0.5%."], "members": [{"member": "Ru(0001)", "note": "It has one in each 101 Å².", "r²SCAN": 3.6, "PBEsol": 3.66, "LAK": 3.58}, {"member": "Ru(10-10), ending in Ru that lies 0.78 Å above the next layer", "note": "It has one in each 92 Å².", "r²SCAN": 1.47, "PBEsol": 1.47, "LAK": 1.48}, {"member": "Ru(11-20)", "note": "It has one in each 80 Å².", "r²SCAN": 1.16, "PBEsol": 1.19, "LAK": 1.09}], "agreement": {"margin": 0.2, "all methods": {"on_each_member's_sign": {"agree": 3, "disagree": 0}, "on_each_pair's_order": {"agree": 3, "disagree": 0}}, "PBEsol against r²SCAN": {"on_each_member's_sign": {"agree": 3, "disagree": 0}, "on_each_pair's_order": {"agree": 3, "disagree": 0}, "mean_difference": 0.03, "mean_absolute_difference_as_percent_of_the_mean_size": 1.4, "mean_absolute_difference_in_changes_between_members_as_percent_of_their_mean_size": 2.5}, "LAK against r²SCAN": {"on_each_member's_sign": {"agree": 3, "disagree": 0}, "on_each_pair's_order": {"agree": 3, "disagree": 0}, "mean_difference": -0.0267, "mean_absolute_difference_as_percent_of_the_mean_size": 1.6, "mean_absolute_difference_in_changes_between_members_as_percent_of_their_mean_size": 3.3}}}]}